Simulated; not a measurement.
{"formula": "Pd5AgSb", "space_group": "P4/mmm", "property": "relaxed structure and formation energy", "method": {"name": "r²SCAN", "program": "dft", "known_error": "On alloys and other crystals with few anions or none in our tests, it missed measured formation enthalpies by 0.05 eV per atom and volumes by 1.5% on average. Its competing phases and elements may have used any of our builds. Put on one zero, their energies agreed within 0.13 meV per atom in nine of ten, but about one magnetic run in fifty ended in another state."}, "notes": ["A learned potential took the relaxation's first steps, and DFT finished it. No distortion of lower symmetry was looked for, except any that an order of spins or orbitals brings, so the crystal may be unstable against one.", "The values with spin–orbit coupling rest on a further run, with no atom moved. All the others leave it out.", "The hull is built from a list of measured and predicted phases of these elements, in the same method. Most of those were relaxed by a learned potential and then loosely by DFT, which in a few left the potential's cell as it was.", "In our tests the cohesive energies of 22 transition metals missed by 0.4 eV per atom on average, and a compound carries its elements' errors in proportion.", "The states at the Fermi level are averaged over about 0.1 eV.", "A label such as Pd1 counts that element's sites, in the structure's order.", "The formation energy is relative to fcc Pd (ferromagnetic in r²SCAN, unlike the real metal; the moments lower that metal by about 10 meV per Pd atom), fcc Ag and rhombohedral Sb.", "Our list of phases has no other structure of this formula, so none was compared."], "values": {"formation_energy_eV_per_atom": -0.235, "energy_above_hull_meV_per_atom": 45, "cohesive_energy_eV_per_atom": 3.94, "band_gap_eV": 0.0, "states_at_fermi_level_per_eV_per_atom": 0.4, "unenhanced_sommerfeld_coefficient_mJ_per_K2_per_mol_of_atoms": 0.95, "density_g_per_cm3": 10.62, "volume_Å3_per_atom": 17.02, "magnetic_order": "none", "formation_energy_with_spin_orbit_eV_per_atom": -0.231, "band_gap_with_spin_orbit_eV": 0.0, "states_at_fermi_level_with_spin_orbit_per_eV_per_atom": 0.41, "dimensions_of_bonding": 3, "is_polar": false, "nearest_neighbours_Å": {"Pd–Sb": 2.63, "Pd–Ag": 2.82, "Pd–Pd": 2.82}, "neighbours": {"Pd1": "8 Pd at 2.82 Å and 4 Ag at 2.85 Å [cuboctahedron]", "Pd2": "2 Sb at 2.63 Å, 7 Pd (2 at 2.82, 4 at 2.85 and 1 at 3.38 Å) and 2 Ag at 2.82 Å", "Ag": "12 Pd (8 at 2.82 and 4 at 2.85 Å) [cuboctahedron]", "Sb": "8 Pd at 2.63 Å [cube]"}, "lowest_mixture_of_other_formulas": [{"formula": "Pd5Sb", "space_group": "C2/m", "share_of_atoms": 0.724, "formation_energy_eV_per_atom": -0.315, "structure_is_by_analogy": true}, {"formula": "PdAg3", "space_group": "P4/mmm", "share_of_atoms": 0.191, "formation_energy_eV_per_atom": -0.075, "structure_is_by_analogy": true}, {"formula": "Pd20Sb7", "space_group": "R-3", "share_of_atoms": 0.086, "formation_energy_eV_per_atom": -0.439, "structure_is_from": "the Materials Project"}], "energy_above_that_mixture_meV_per_atom": 45}, "structure": {"cell": {"a": 4.028, "c": 7.342}, "sites": [["Pd", "1a", 0, 0, 0], ["Pd", "4i", 0, 0.5, 0.2697], ["Ag", "1c", 0.5, 0.5, 0], ["Sb", "1b", 0, 0, 0.5]], "relaxed_in": "r²SCAN", "before_relaxation": {"source": "a calculated one from the Alexandria database", "space_group": "P4/mmm", "cell": {"a": 4.058, "c": 7.446}, "sites": [["Pd", "1a", 0, 0, 0], ["Pd", "4i", 0, 0.5, 0.2707], ["Ag", "1c", 0.5, 0.5, 0], ["Sb", "1b", 0, 0, 0.5]]}}, "notes_on_the_results": {"notes": ["The relaxed crystal is itself among the listed phases, one built by analogy.", "No lower state came from starting with parallel spins."]}, "run_times": {"relaxation_and_ground_state": ["The learned potential PET-MAD, first guess at the structure, which DFT may not use (7 atoms): 9 s on 4 vCPUs (AMD EPYC).", "r²SCAN single point, 5 runs (7 atoms): from 6 s (294 k-points, light settings) to 13 s (294 k-points, spin-polarised, light settings) on 4 vCPUs (AMD EPYC), summing to 49 s.", "r²SCAN relaxation (7 atoms, 405 k-points, 5 steps): 14 s on 4 vCPUs (AMD EPYC).", "r²SCAN relaxation (7 atoms, 720 k-points, 5 steps): 10 s on 16 vCPUs (AMD EPYC).", "r²SCAN single point with band energies (7 atoms, 384 k-points, bands at 175 k-points): 14 s on 4 vCPUs (AMD EPYC).", "r²SCAN single point with density of states (7 atoms, 144 k-points, 1,152-point k-mesh for the density of states): 18 s on 4 vCPUs (AMD EPYC).", "r²SCAN+SOC single point with density of states (7 atoms, 144 k-points, 1,152-point k-mesh for the density of states): 14 s on 16 vCPUs (AMD EPYC).", "Together these used 13 vCPU-minutes."]}}